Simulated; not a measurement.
{"title": "A matched pair for the selective deposition of Mo: MoCl₅, with pyrrole as the inhibitor, on W(110) and on Si₃N₄", "precursor": "MoCl₅ [molybdenum pentachloride]", "inhibitor": "pyrrole", "co-reactant": "H₂ [hydrogen]", "series": ["Selective deposition: each precursor, after pyrrole, on two surfaces. The first is bare W(110), and the second is amorphous Si₃N₄ with 4.3 NH₂ and 4.3 NH per nm²", "Selective deposition: MoCl₅ [molybdenum pentachloride], after each inhibitor, on two surfaces. The first is bare W(110), and the second is amorphous Si₃N₄ with 4.3 NH₂ and 4.3 NH per nm²"], "method": "Plane-wave PAW DFT, on periodic slabs. Learned potentials quenched any glass and proposed the poses and paths, and r²SCAN+rVV10 refined the lowest, so it gives the structures, bond lengths and charges. The other functionals' energies are single points on those structures, with hybrids only where the slab has a gap. A lower pose or path may exist, and only a few sorts of first reaction were searched. On a layer those were up to three sorts at what is left of the surface, and one attack on the inhibitor.", "known_errors": "Such calculations failed our test of whether they predict a measured selectivity. A kinetic rule, which we fixed beforehand, turned their energies into a call of growth on one surface, on the other, or with no selectivity. It was right for 22 of 50 published cases (44%), where always saying “no selectivity” is right for 25. Of the 25 selective cases it got 6 and had 3 backwards, and it called 9 of the other 25 selective. Where all the functionals agreed it was right for 19 of 38. On 24 further cases it got 11, as does that same guess. This tests the slabs, the energies and that rule together, and says nothing of any one energy's accuracy. The simpler comparisons of rates that are given here weren't tested themselves, and neither they nor the methods' agreement should be read as a forecast of whether or where a film grows. Each surface is one small, ideal patch, which is taken to stay as it is. A rate is that of the most reactive site that was found, however scarce, so a face with few such sites can seem as reactive as one with many. Steps, grain boundaries, dirt, later reactions, the precursor's decomposition in the gas and the growth of nuclei are left out, so a ratio of first steps' rates isn't a film's selectivity. This method's transition states missed our check against measurements: r²SCAN+rVV10 put 18 of 19, mostly of small molecules on silicon and metals, lower against the gas than experiments do, and was off by 0.38 eV on average (76% of their mean size, or 3.7 decades in a rate at 250 °C), and rev-vdW-DF2 by 0.30 eV (59%). A second check judged r²SCAN+rVV10's mean errors by pass marks that we fixed beforehand. Its measurements are mostly of small molecules, and its desorptions mostly of weakly bound ones, near 200 K. The 55 free-energy barriers to desorption from metals were 22% off, mostly too high, which passes, but is no better than guessing one value for all (rev-vdW-DF2 was 30% off, mostly too low, and misses). Without Au and Ag r²SCAN+rVV10's error is 32%, which would miss. The 31 on bare oxides and graphite were 18% off, which passes (rev-vdW-DF2 was 29% off, and misses). The 20 prefactors of desorption were 1.5 decades off, mostly too high, which only just passes, but is no better than guessing one value for all. The 16 free-energy barriers to a first reaction on metals were 26% off, mostly too low, which misses (rev-vdW-DF2 was 26% off, mostly too low, and misses). The 14 free-energy barriers to a layer's decomposition on metals were 51% off, mostly too high, which misses, and is no better than guessing one value for all (rev-vdW-DF2 was 50% off, and misses). The worst was four times too high, in a perfect layer that left its fragments no free site, and 3 more layers gave no value. The 10 chances that a precursor reacts at a collision were 4.2 decades off, too high in 8, which misses, and is no better than guessing one value for all (rev-vdW-DF2 was 4.0 decades off, too high in 8, and misses). About half of those references are our estimates from the dose that saturates a face, whereas the calculation is for its best site. The 12 chances that H₂ or CH₄ reacts at a collision with a metal were 1.6 decades off, too high in 12, which passes (rev-vdW-DF2 was 1.0 decades off, too high in 10, and passes). The 43 full layers' densities were 27% off, which misses. On metals the outcome was right for 42 of 43 molecules that react on heating, and 18 of 27 that leave whole, which misses. Another 5 of its slowest cases hadn't ended. No rate was checked for a precursor of Mo, Ru or Hf, on a native oxide, or for any precursor on a layer. The Si₃N₄ slab isn't in its lowest form. The values here count from the slab as it was prepared, unless they say otherwise.", "definitions": "Energies are electronic ones, in eV, with no zero-point term. A binding energy, a top and a reaction energy count from the surface and the molecule apart, and are negative where they lie lower. A reaction's top is its highest saddle, or what stands in for one, and its products may lie higher still. Its barrier is that top above the whole molecule's bound state, as it's given. No barrier was searched between that state and the gas or a path's start, so the desorption barrier is taken as the binding's size. A reaction's values are those of the site where its path was followed, and its product may lie lower at another. A table of the fastest reaction's rates takes each method's own fastest at each temperature. But on a layer each reaction's way in from the gas was followed too, and gives the top where it's the harder step. A layer's loss counts from the intact layer, with any co-reactant apart. It's that of one of the better-held molecules, so a weaker one may go sooner, and the last ones later. A method that has no value for it is given r²SCAN+rVV10's in the fates. Those and the uptakes are a freshly dosed layer's, before any co-reactant. A star marks what is bound to the surface, and ·H a molecule or ligand that has taken up a hydrogen.", "rates": {"about": "Rates are by transition-state theory, from each named method's energies on r²SCAN+rVV10's structures, with a value for each temperature. The spread is the range of the methods' logarithms. rev-vdW-DF2 and optB88-vdW are close kin, so their agreement shows little. Gases are ideal, with their translation, rigid rotation, symmetry number and spin. Calculated vibrations are r²SCAN+rVV10's harmonic ones, of the whole molecule and of the surface's light atoms that it engages. A small imaginary one counts as real, and any under 50 cm⁻¹ is raised to that. Vibrations from the clean face are r²SCAN+rVV10's harmonic ones for the same sort of state without the inhibitor, so they leave out any entropy that crowding takes. Estimated vibrations come from a rule of ours, which turns a gas's rigid motions into soft vibrations and is fitted to calculated ones, so their prefactors are only typical ones. On 919 calculated states, most of them outside that fit, it misses the free energy's thermal part by 12% on average (about 13-fold in a rate at 280 °C), and by far more with bulky ligands, so it's shifted to match a like calculated state where there is one. Every site is taken to cover 0.2 nm², to match the calculated one, to ignore its neighbours and to trap each molecule that strikes it while it's empty. Desorption follows from that by detailed balance. “At once” marks a constant over kT/h, about 10¹³ s⁻¹, where this theory fails and no spread is given. A reaction's rate is how fast an unreacted site is converted for good, if that were its only reaction. A product can fall back until its by-product leaves, or until a further step uses it up, which is assumed to take a second. Only the time that a site spends unreacted is counted, so a rate can exceed that step's. A layer's group that leaves as a molecule counts as lost only once it's in the gas. An H atom that splits off an arriving molecule on a metal is assumed not to return. The rate includes the wait for a molecule, so it can't exceed the collisions, and methods that all reach that limit may still differ on the barrier. Tunnelling, other conformers and a weakly bound molecule's free gliding are left out, so the spread isn't the whole error. These are single steps on an ideal face, and not rates of growth.", "celsius": [250, 400, 550], "pressures_Pa": {"inhibitor": 100, "co-reactant": 100}}, "surfaces": {"W(110)": {"is": "bare W(110)", "work_function_eV": {"r²SCAN+rVV10": 4.99}}, "Si₃N₄": {"is": "amorphous Si₃N₄ with 4.3 NH₂ and 4.3 NH per nm²", "note": "This is one patch of 1.2 nm² of one glass, whose sites differ from each other and from other patches'. Its top has tetrahedra that share an edge, which may be unusually reactive.", "slab's_band_edges_from_the_vacuum_eV": {"r²SCAN+rVV10": {"highest_filled": -4.53, "lowest_empty": -0.76}, "HSE06-D3(BJ)": {"highest_filled": -5.15, "lowest_empty": -0.75}}}}, "precursor_on_the_clean_surfaces": {"W(110)": {"cell": "1.13 nm², 64 atoms before the gas, 3×3 k-points and 510 eV", "doubts": ["Some of these results are doubtful; see the notes after them."], "whole_molecule": {"held_by": "4 bonds between its Mo and the face's W and 6 bonds between its Cl and the face's W", "shortest_distances_Å": {"its Mo to the face's W": 2.74, "its Cl to the face's W": 2.42}, "its_most_stretched_bond": "Mo–Cl, by 18%", "bader_charge_of_the_bound_molecule_e": -1.73, "binding_energy_eV": {"r²SCAN+rVV10": -6.79, "rev-vdW-DF2": -6.19, "optB88-vdW": -6.05, "spread": "0.74 eV (11%)"}, "vibrations": "calculated", "desorption": {"log10_prefactor_per_second_at_400_C": 18.0, "log10_rate_constant_per_second": {"r²SCAN+rVV10": [-46.1, -31.8, -22.7], "rev-vdW-DF2": [-40.3, -27.3, -19.1], "optB88-vdW": [-39.0, -26.3, -18.2], "spread": [7.1, 5.5, 4.5]}}}, "fastest_reaction_by_r²SCAN+rVV10_at_400_C": {"equation": "MoCl₅ → MoCl₄* + Cl*", "doubts": ["Some of these results are doubtful; see the notes after them."], "sort": "scission of its Mo–Cl bond", "lengths_at_its_top_Å": {"Mo–Cl, parting": 2.69}, "bader_charge_of_the_gas's_atoms_at_its_end_e": -1.92, "vibrations": "calculated", "log10_prefactor_per_second_at_400_C": 12.5, "notes_on_the_results": {"doubts": ["By r²SCAN+rVV10 at 400 °C its product mostly falls back, so its rate rests on the assumed further step, and would be higher if that is quicker, as when its parts move apart on the metal or one of them desorbs."]}}, "notes_on_the_results": {"doubts": ["The search for poses also met a reacted state (MoCl₅ → MoCl₃* + Cl* + Cl*) at about -7.4 eV in r²SCAN+rVV10, below the bound molecule and every product on the surface that is given. No path to it is given, so the molecule may be held more firmly than these values and rates suggest."]}}, "Si₃N₄": {"doubts": ["Some of these results are doubtful; see the notes after them."], "whole_molecule": {"held_by": "1 bond between its Mo and the face's N and 2 hydrogen bonds between its Cl and the face's H", "shortest_distances_Å": {"its Mo to the face's N": 1.88, "its Cl to the face's H": 2.08}, "its_most_stretched_bond": "Mo–Cl, by 10%", "bader_charge_of_the_bound_molecule_e": -0.68, "binding_energy_eV": {"r²SCAN+rVV10": -2.49, "rev-vdW-DF2": -2.27, "optB88-vdW": -2.47, "HSE06-D3(BJ)": -2.83, "spread": "0.56 eV (22%)"}, "vibrations": "calculated", "desorption": {"log10_prefactor_per_second_at_400_C": 18.3, "log10_rate_constant_per_second": {"r²SCAN+rVV10": [-4.3, 0.8, 3.9], "rev-vdW-DF2": [-2.2, 2.4, 5.2], "optB88-vdW": [-4.1, 0.9, 4.1], "HSE06-D3(BJ)": [-7.5, -1.8]}}}, "fastest_reaction_by_r²SCAN+rVV10_at_400_C": {"equation": "N–H* + MoCl₅ → N–MoCl₄* + HCl", "sort": "exchange of its Cl with the face's N–H", "lengths_at_its_top_Å": {"N–H, parting": 3.25, "Mo–Cl, parting": 3.53, "Mo–N, forming": 1.92}, "vibrations": "calculated", "log10_prefactor_per_second_at_400_C": 12.4, "notes_on_the_results": {"doubts": ["At its path's end the HCl has given its proton to another atom, so its desorption energy includes its forming again."]}}, "other_reactions": [{"equation": "MoCl₅ → MoCl₅*, with new covalent bonds", "notes_on_the_results": {"doubts": ["At 400 °C its product mostly falls back."]}}], "notes_on_the_results": {"doubts": ["One of the face's protons moved to, or well towards, another atom under the bound molecule. The binding includes that, and no barrier to it was searched for."]}}}, "inhibitor_on_the_clean_surfaces": {"W(110)": {"cell": "1.13 nm², 64 atoms before the gas, 3×3 k-points and 510 eV", "whole_molecule": {"held_by": "6 bonds between its C and the face's W and 1 bond between its N and the face's W", "shortest_distances_Å": {"its C to the face's W": 2.19, "its N to the face's W": 2.21}, "its_most_stretched_bond": "C–C, by 9%", "bader_charge_of_the_bound_molecule_e": -1.1, "binding_energy_eV": {"r²SCAN+rVV10": -2.74, "rev-vdW-DF2": -2.37, "optB88-vdW": -2.19, "spread": "0.55 eV (20%)"}, "vibrations": "calculated", "desorption": {"log10_prefactor_per_second_at_400_C": 18.4, "log10_rate_constant_per_second": {"r²SCAN+rVV10": [-7.6, -1.7], "rev-vdW-DF2": [-4.0, 1.0, 4.2], "optB88-vdW": [-2.2, 2.4, 5.3]}}}, "fastest_reaction_by_r²SCAN+rVV10_at_400_C": {"equation": "pyrrole → C₄H₄N* + H*, by C–H scission", "doubts": ["Some of these results are doubtful; see the notes after them."], "sort": "scission of one of its C–H bonds", "lengths_at_its_top_Å": {"C–H, parting": 1.55}, "bader_charge_of_the_gas's_atoms_at_its_end_e": -1.67, "vibrations": "calculated", "log10_prefactor_per_second_at_400_C": 13.8, "notes_on_the_results": {"doubts": ["By r²SCAN+rVV10 at 400 °C its H could return within a second, so its rate holds only if that H is carried off."]}}, "other_reactions": [{"equation": "pyrrole → NC₄H₄* + H*, by N–H scission"}]}, "Si₃N₄": {"whole_molecule": {"held_by": "1 hydrogen bond between its H and the face's N", "shortest_distances_Å": {"its H to the face's N": 2.07}, "bader_charge_of_the_bound_molecule_e": -0.03, "binding_energy_eV": {"r²SCAN+rVV10": -0.79, "rev-vdW-DF2": -0.72, "optB88-vdW": -0.82, "HSE06-D3(BJ)": -0.86, "ωB97M-V": -0.8, "spread": "0.14 eV (18%)"}, "vibrations": "calculated", "desorption": {"log10_prefactor_per_second_at_400_C": 15.9, "log10_rate_constant_per_second": {"r²SCAN+rVV10": [9.6, 11.0, 11.9], "rev-vdW-DF2": [10.3, 11.6, 12.3], "optB88-vdW": [9.3, 10.8, 11.7], "HSE06-D3(BJ)": [8.9, 10.5, 11.5], "ωB97M-V": [9.5, 10.9, 11.8], "spread": [1.1, 0.8]}}}, "fastest_reaction_by_r²SCAN+rVV10_at_400_C": {"equation": "NH₂* + pyrrole → NC₄H₄* + NH₃", "sort": "condensation of its N–H with the face's N–H group", "lengths_at_its_top_Å": {"N–H, parting": 2.67, "H–N, forming": 1.01}, "reaction_energy_with_the_by_product_in_the_gas_eV": {"r²SCAN+rVV10": -0.33, "rev-vdW-DF2": -0.32, "optB88-vdW": -0.4, "ωB97M-V": -0.4}, "desorption_barrier_of_the_by_product_eV": {"r²SCAN+rVV10": 0.22, "rev-vdW-DF2": 0.18, "optB88-vdW": 0.22, "HSE06-D3(BJ)": 0.2, "ωB97M-V": 0.21, "spread": "0.04 eV (18%)"}, "vibrations": "calculated and estimated", "log10_prefactor_per_second_at_400_C": 11.6}, "other_reactions": [{"equation": "pyrrole → NC₄H₄* + H*, by N–H scission, opening one of the face's Si–N bonds", "doubts": ["Its top is the highest structure on the lowest way through all that DFT's search calculated, and may be no true saddle.", "Where a top has no imaginary vibration, its softest one is taken as the reaction's.", "Some of these results are doubtful; see the notes after them."], "notes_on_the_results": {"doubts": ["At 400 °C its product mostly falls back.", "Its top has no imaginary vibration among the atoms that were moved, so it's very flat, or needs more of the face to move."]}}]}}, "inhibitor_layers": {"W(110)": {"form": "a layer of C₄H₄N from pyrrole, held by C–W and N–W bonds (pyrrole → C₄H₄N* + ½ H₂)", "molecules_in_the_cell": 7, "molecules_per_nm2": 4.7, "height_Å": 4.0, "bonds_to_the_face": {"C–W": {"for_each_molecule": 5.0, "mean_Å": 2.38}, "N–W": {"for_each_molecule": 0.6, "mean_Å": 2.09}}, "share_of_the_face_hidden_from_above": 0.97, "widest_opening_from_above_Å": 0.9, "widest_opening_with_one_missing_Å": 3.0, "energy_of_adding_the_first_eV": {"r²SCAN+rVV10": -2.07, "rev-vdW-DF2": -1.82, "optB88-vdW": -1.7, "spread": "0.37 eV (18%)"}, "loss_by_H₂": {"equation": "C₄H₄N* + H₂ → pyrrole + H*", "doubts": ["Some of these results are doubtful; see the notes after them."], "reaction_energy_with_the_by_product_in_the_gas_eV": {"r²SCAN+rVV10": 0.14, "rev-vdW-DF2": 0.09, "optB88-vdW": 0.12, "spread": "0.05 eV (36%)"}, "vibrations": "calculated", "log10_rate_per_molecule_per_second": {"r²SCAN+rVV10": [-3.9, -2.0, -0.8], "rev-vdW-DF2": [-4.7, -2.7], "optB88-vdW": [-6.0, -3.6, -2.1]}, "notes_on_the_results": {"doubts": ["Its saddle is very loose, or another motion's.", "The layer is crowded, in that its weakest molecule gains 1.8 eV less than a lone one in r²SCAN+rVV10. Any one molecule's loss can relieve that, so a fast loss may only thin the layer."]}}, "notes_on_the_results": {"doubts": ["At 200 °C, with the inhibitor at 100 Pa and what it gives off at 0.1 Pa, this layer's free energy is about 0.3 eV a cell above that of a layer of 6 molecules, by r²SCAN+rVV10 and a lone molecule's thermal terms. So it would fill only with more of the inhibitor, or less of that gas."]}}, "Si₃N₄": {"form": "a layer of C₄H₄N and H from pyrrole, held by N–Si bonds, in which each molecule has opened one of the face's own bonds (pyrrole → C₄H₄N* + H*)", "doubts": ["Some of these results are doubtful; see the notes after them."], "molecules_in_the_cell": 2, "molecules_per_nm2": 1.7, "height_Å": 3.8, "bonds_to_the_face": {"N–Si": {"for_each_molecule": 1.0, "mean_Å": 1.76}}, "share_of_the_face_hidden_from_above": 0.4, "widest_opening_from_above_Å": 6.9, "widest_opening_with_one_missing_Å": 8.5, "face's_protons_left_in_the_cell": {"N–H": 17}, "energy_of_adding_the_first_eV": {"r²SCAN+rVV10": -2.04, "rev-vdW-DF2": -1.89, "optB88-vdW": -2.06, "HSE06-D3(BJ)": -1.98, "ωB97M-V": -2.02, "spread": "0.17 eV (8%)"}, "notes_on_the_results": {"doubts": ["By r²SCAN+rVV10 this form wouldn't be taken up in 100 s at 100 Pa and then stay for a second, between 100 and 300 °C, so the layer may not form.", "The layer that we call full hides 40% of the face, not counting the face's own groups, and has an opening 6.9 Å wide. One more molecule can be added, and only our criterion on its energy stops the layer there.", "Its first molecule's energy is -2.04 eV in r²SCAN+rVV10, where the separate calculation of its reactions on the clean face gave -0.69, at another site or in another pose or cell."]}}}, "precursor_on_a_full_layer": {"W(110)": {"cell": "1.48 nm², with 147 atoms in the slab and its layer, 2×2 k-points and a cutoff of 510 eV", "doubts": ["Some of these results are doubtful; see the notes after them."], "whole_molecule": {"held_by": "the charge that it has traded with the surface, with hydrogen bonding of its Cl to an inhibitor's H", "shortest_distances_Å": {"its Cl to an inhibitor's H": 2.33}, "height_of_its_Mo_above_the_undisturbed_layer's_highest_heavy_atom_Å": 0.8, "bader_charge_of_the_bound_molecule_e": -0.93, "binding_energy_eV": {"r²SCAN+rVV10": -2.49, "rev-vdW-DF2": -1.91, "optB88-vdW": -2.01, "spread": "0.58 eV (23%)"}, "vibrations": "estimated", "desorption": {"log10_prefactor_per_second_at_400_C": 16.8, "log10_rate_constant_per_second": {"r²SCAN+rVV10": [-5.8, -0.7], "rev-vdW-DF2": [-0.2, 3.6, 6.0], "optB88-vdW": [-1.2, 2.9, 5.4]}}}, "note_on_the_rates": "They take the molecule to wait as the bound ion, whose coverage isn't known. An empty site's rate, which is an upper limit, has a log10 of 4.1 at 400 °C in r²SCAN+rVV10.", "notes_on_the_results": {"doubts": ["The bound precursor is partly or wholly an ion, with no bond to the face or the layer. Such ions repel, so this binding holds only for about one to a cell, and doesn't show that they would fill the sites. No hybrid checked that transfer of charge, which semilocal functionals tend to overstate."]}}, "Si₃N₄": "It wasn't calculated, since this layer isn't shown to stay at any of these temperatures, by any of the methods."}, "precursor_on_a_layer_with_one_molecule_missing": {"W(110)": {"cell": "1.48 nm², with 138 atoms in the slab and its layer, 2×2 k-points and a cutoff of 510 eV", "not_searched": ["No further reaction was searched, since in the learned potential the precursor reacts freely with the face itself."], "whole_molecule": "No adsorbed state in which it stays whole is given.", "fastest_reaction_by_r²SCAN+rVV10_at_400_C": {"equation": "MoCl₅ → its products* (Mo–Cl parted)", "doubts": ["Some of these results are doubtful; see the notes after them."], "sort": "the reaction of a pose as DFT relaxed it", "reaction_energy_eV": {"r²SCAN+rVV10": -3.4, "rev-vdW-DF2": -2.65, "optB88-vdW": -2.77, "spread": "0.75 eV (22%)"}, "vibrations": "estimated", "notes_on_the_results": {"doubts": ["No barrier was found on the path to its product, so its rate is an upper limit.", "That nothing hinders its way from the gas is the learned potential's finding alone."]}}, "notes_on_the_results": {"doubts": ["No sound bound state of the whole precursor was found, but a pose reacted as DFT relaxed it."]}}, "Si₃N₄": "It wasn't calculated, since this layer isn't shown to stay at any of these temperatures, by any of the methods."}, "comparison": {"about": "These are calculated steps on ideal slabs, and no forecast of whether or where a film grows, even where the methods agree. A rule that we built on such steps called 22 of 50 published cases of selective deposition rightly (44%), where always saying “no selectivity” gets 25. What follows comes from the same states as the rates above. The precursor's uptake is how often an empty site gains it for at least a second. Where the bound molecule stays that long, every collision is assumed to count, less any that a calculated saddle before that state turns back. Otherwise it's the collisions times the chance of its likeliest reaction that leaves its central atom there. It has a range where a product can fall back or carry that atom off, or where the whole molecule, if it ignored its neighbours, would fill most sites but leaves within a second, as the further step that uses that state up takes a second or no time. Where r²SCAN+rVV10 has a by-product leave within that second, its calculated exit is the further step, and gives no range. By our own criterion the inhibitor stays where a lone molecule takes the layer's form within 100 s at 100 Pa, and then can't return to the gas within a second. A form that loses an H to a metal, or an acidic one to a bare metallic nitride's N or a metal's adsorbed O (whose hop to the metal is assumed), stays instead unless it's over 0.2 eV uphill in free energy, with that H adsorbed or gone as H₂ at 0.1 Pa, and always where we lack the H's energy. The layer is then taken to be complete, unless heat removes one of its molecules, or takes one over the top of a scission on a metal (other than a β hydrogen's), within a second, which may only thin it, and the precursor then has no rate. Nor has it where a form that wouldn't last crosses such a top, or loses one of two fragments other than H, sooner than it returns to the gas. Otherwise, where no form stays the surface is taken to be clean, though a few molecules may still break there, and where only another form does, whose layer wasn't calculated, the precursor has no rate. A layer is full by our own cut-off on what a further molecule gains, and a missing molecule's site is as it was before the inhibitor came. Further bonds, cross-links and reactions of a molecule's leftover ligands are left out, and only a few sorts of loss were searched. A form that has given off a by-product is assumed not to return, though on a hydroxylated oxide it might, by taking a neighbouring OH's proton.", "the_inhibitor's_fate": {"W(110)": {"note": "These leave out its decomposition, which has no calculated rate.", "r²SCAN+rVV10": ["stays but may not fill its layer", "stays but may not fill its layer", "stays but may not fill its layer"], "rev-vdW-DF2": ["stays but may not fill its layer", "stays but may not fill its layer", "stays but may not fill its layer"], "optB88-vdW": ["stays but may not fill its layer", "stays but may not fill its layer", "stays but may not fill its layer"]}, "Si₃N₄": {"r²SCAN+rVV10": ["doesn't stay by the paths that were found", "doesn't stay by the paths that were found", "has no known fate (its layer's energies and a lone molecule's disagree)"], "rev-vdW-DF2": ["doesn't stay by the paths that were found", "doesn't stay by the paths that were found", "doesn't stay by the paths that were found"], "optB88-vdW": ["doesn't stay by the paths that were found", "doesn't stay by the paths that were found", "has no known fate (its layer's energies and a lone molecule's disagree)"], "HSE06-D3(BJ)": ["doesn't stay by the paths that were found", "doesn't stay by the paths that were found", "has no known fate (its layer's energies and a lone molecule's disagree)"], "ωB97M-V": ["doesn't stay by the paths that were found", "doesn't stay by the paths that were found", "has no known fate (its layer's energies and a lone molecule's disagree)"]}}, "log10_of_the_precursor's_uptake_on_W(110)_over_that_on_Si₃N₄": {"without the inhibitor": {"r²SCAN+rVV10": [0.0, 0.1, 0.5], "rev-vdW-DF2": [0.0, 0.5, "0.4 to 1.4"], "optB88-vdW": [0.0, 0.0]}}, "at_400_C": {"the inhibitor": "By r²SCAN+rVV10, on W(110) the inhibitor stays but may not fill its layer, and on Si₃N₄ it doesn't stay by the paths that were found. On W(110) H₂ removes a better-held molecule of the layer in very roughly 10^2 s (C₄H₄N* + H₂ → pyrrole + H*, +0.1 eV), which may only thin it, as it's crowded. What that leaves can differ from the calculated gap. On W(110) the full layer's free energy is about 0.9 eV a cell above that of 4 of its 7 molecules, with its by-product at 0.1 Pa, so it may not fill. On W(110) no rate is given for the layer's loss by heat. On Si₃N₄ the inhibitor's own barrier is rough, as its top is no saddle.", "without the inhibitor": "By r²SCAN+rVV10, on W(110) the precursor binds by 6.8 eV and stays, and is assumed to be taken up at every collision, which is an upper limit, as any barrier on its way in is left out. On Si₃N₄ the precursor is taken up by reacting (N–H* + MoCl₅ → N–MoCl₄* + HCl), at about 10^4 s⁻¹. On Si₃N₄ that uptake is an empty site's, but most sites hold the whole molecule, and so react at about 10^2 s⁻¹. Its calculated uptake is within tenfold on the two by all 3 methods. It's over 1 s⁻¹ on both by all 3 methods."}}, "run_times": {"about": "Measured hours of all the calculations that this pair draws on, most of which other records share. A card is a GPU.", "programs": ["dft", "dft", "PET-MAD-S 1.6.0", "simple-dftd3 1.7"], "r²SCAN+rVV10": {"core_hours": 1338.39}, "rev-vdW-DF2": {"core_hours": 115.44}, "optB88-vdW": {"core_hours": 152.11}, "HSE06-D3(BJ)": {"core_hours": 1.83, "card_hours": 0.12}, "ωB97M-V": {"core_hours": 4.24, "card_hours": 0.12}, "searches, and other runs": {"core_hours": 392.83, "card_hours": 0.22}}}